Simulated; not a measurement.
{"formula": "Ta3N5", "space_group": "Cmcm", "property": "a dopant's or impurity's charge states, levels and formation energy", "of": {"defect": "Re on Ta's site", "site": ["Ta", "8f", 0, 0.1334, 0.56]}, "series": ["Guests on Ta's site in Ta3N5 (Cmcm)", "Re on Ta's site in different crystals"], "results": {"r²SCAN": {"method": {"name": "r²SCAN supercell at one k-point, searched from several starting structures in PBEsol, corrected for its size, and set against HSE06's band edges, with the energies of the states that are stable or nearly so from a larger supercell of 160 atoms", "program": "VASP 6.6.1 for the supercells and the alignment of the band edges, and our DFT code for the host's permittivities, gap in HSE06 and competing phases, with our own scripts for the search, the relaxations and the size correction", "known_error": "As it's run here, against 33 measured levels of 4d and 5d metals on a site (21 in Si or Ge), this method was 0.18 eV off on average, or 14% of the gap (35% at worst), and mostly too high, where guessing mid-gap is 26% off. Any that it didn't find in the gap (5) count as at its edge. That passed our mark. The tests of the method as it's run here weren't blind: the calculation, and our rules for which values count, were refined after results on those cases had been seen, though nothing was fitted to them. Formation energies were checked only for 8 interstitial 3d metals in Si, and were 0.43 eV (16%) from measured ones on average, and mostly too low.", "formation_energies": "They are VASP's, all lowered by 0.30 eV, which is our DFT code's difference from it on single points at a charge of +2, each with its own elements. That is because VASP's PAW files here are lighter. At a charge of −2 the shifted energy still lies about 0.20 eV below our DFT code's. The codes' difference can change with the guest's valence and bonds, so at another charge most of that shift may not apply."}, "values": {"host_band_gap_in_HSE06_eV": 2.27, "stable_charges": [2, 1, 0, -1, -2], "transition_levels": [{"charges": "+2/+1", "above_valence_band_eV": 1.38, "below_conduction_band_eV": 0.89}, {"charges": "+1/0", "above_valence_band_eV": 1.67, "below_conduction_band_eV": 0.6}, {"charges": "0/-1", "above_valence_band_eV": 2.0, "below_conduction_band_eV": 0.27}, {"charges": "-1/-2", "above_valence_band_eV": 2.18, "below_conduction_band_eV": 0.09}], "formation_energy_with_fermi_level_at_valence_band_top_eV": {"+2": -0.39, "+1": 0.99, "0": 2.66, "-1": 4.66, "-2": 6.83, "-3": 9.22, "-4": 11.88}, "formation_energy_with_fermi_level_in_mid_gap_eV": 1.88, "growth_for_these_energies": {"chemical_potentials_from_elements_at_0_K_eV": {"Re": 0.0, "Ta": -1.74}, "in_equilibrium_with": ["elemental Re", "solid Ta₃N₄ (structure from our own calculations)"]}, "unpaired_electrons": {"+2": 0, "+1": 1, "0": 2, "-1": null, "-2": null}, "capture_of_a_carrier": {"charge_before": 1, "captures": "hole", "zero_phonon_line_eV": 1.38, "relaxation_energy_eV": 0.49, "mean_phonon_energy_meV": 67, "huang_rhys_factor": 7.4, "classical_barrier_to_nonradiative_capture_eV": 0.4, "emission_peak_if_radiative_eV": 0.89, "emission_width_at_300_K_eV": 0.46}}, "bader_charges": {"method": "Bader's partition of r²SCAN's density in our DFT code, on VASP's structures and spins, in units of e. They are usually much smaller than formal charges.", "by_the_cell's_charge": {"+2": {"guest": 2.5, "atom_that_it_replaces": 2.69, "nearest_neighbours": [{"element": "N", "count": 4, "mean_charge": -1.39, "in_the_perfect_crystal": -1.61}]}, "+1": {"guest": 2.35, "atom_that_it_replaces": 2.69, "nearest_neighbours": [{"element": "N", "count": 4, "mean_charge": -1.45, "in_the_perfect_crystal": -1.61}]}, "0": {"guest": 2.17, "atom_that_it_replaces": 2.69, "nearest_neighbours": [{"element": "N", "count": 6, "mean_charge": -1.54, "in_the_perfect_crystal": -1.63}]}, "−1": {"guest": 1.99, "atom_that_it_replaces": 2.69, "nearest_neighbours": [{"element": "N", "count": 6, "mean_charge": -1.56, "in_the_perfect_crystal": -1.63}]}, "−2": {"guest": 1.78, "atom_that_it_replaces": 2.69, "nearest_neighbours": [{"element": "N", "count": 5, "mean_charge": -1.53, "in_the_perfect_crystal": -1.62}]}}}, "second_code": {"method": "Our DFT code repeated the stable states in r²SCAN as single points on VASP's structures and spins, with its own PAW files and its own energies of the elements. It then searched each for a lower electronic state, with the spin free and the atoms held. The structures, the band edges, any change in a larger supercell and any hydrogen-like estimate are taken from the first calculation, so those aren't checked.", "levels_above_valence_band": {"(+2/+1)": {"VASP_eV": 1.38, "dft_eV": 1.44, "difference_as_percent_of_the_gap": 2.6}, "(+1/0)": {"VASP_eV": 1.67, "dft_eV": 1.73, "difference_as_percent_of_the_gap": 2.6}, "(0/−1)": {"VASP_eV": 2.0, "dft_eV": 2.06, "difference_as_percent_of_the_gap": 2.6}, "(−1/−2)": {"VASP_eV": 2.18, "dft_eV": 2.19, "difference_as_percent_of_the_gap": 0.8}}, "formation_energy_from_the_elements_in_mid_gap": {"VASP_eV": 3.92, "dft_eV": 3.62, "difference_as_percent": -7.6}, "search_by_charge": {"+2": "It found no state more than 0.05 eV lower.", "+1": "It found no state more than 0.05 eV lower.", "0": "It found no state more than 0.05 eV lower.", "−1": "It found no state more than 0.05 eV lower.", "−2": "It found no state more than 0.05 eV lower."}}, "g0w0": {"method": "Our DFT code ran G₀W₀ from r²SCAN, without spin–orbit coupling, on the host's own cell, with a k-mesh of 4×4×2, and on the defect's closed shells, with the supercell's 80 sites and one k-point. A closed shell's quasiparticle gives the level with the atoms held, and our own code corrects that for the cell's size, taking its charge as a point. VASP's energy of the relaxation that follows is added where an electron leaves, and subtracted where one arrives. A level that takes several electrons at once is the mean of its steps. These levels weren't converged in the cell's size or checked against measurements, and a d or f level can depend strongly on the functional from which G₀W₀ starts.", "host's_gap_eV": 2.08, "levels": {"(+2/+1)": {"r²SCAN's_level_as_percent_of_HSE06's_gap": 61, "G₀W₀'s_level_above_its_valence_band_eV": 1.25, "as_percent_of_its_gap": 60, "steps": [{"from_charge": 2, "to_charge": 1, "G₀W₀'s_level_with_the_atoms_held_eV": 1.67, "r²SCAN's_relaxation_energy_eV": 0.41, "change_in_a_larger_supercell_eV": -0.01}]}}}}, "HSE06": {"method": {"name": "HSE06 supercell at one k-point, with the atoms relaxed from where r²SCAN left them after a search in PBEsol, and corrected for its size, with r²SCAN's changes of energy in a larger supercell of 160 atoms", "program": "Our DFT code, after the semilocal runs in VASP 6.6.1, with our own scripts for the search, the relaxations and the size correction", "known_error": "As it's run here, against 33 measured levels of 4d and 5d metals on a site (21 in Si or Ge), this method was 0.12 eV off on average, or 10% of the gap (32% at worst), and mostly too high, where guessing mid-gap is 26% off. Any that it didn't find in the gap (6) count as at its edge. That passed our mark. The tests of the method as it's run here weren't blind: the calculation, and our rules for which values count, were refined after results on those cases had been seen, though nothing was fitted to them."}, "values": {"host_band_gap_eV": 2.27, "stable_charges": [2, 1, 0, -1], "transition_levels": [{"charges": "+2/+1", "above_valence_band_eV": 1.35, "below_conduction_band_eV": 0.92}, {"charges": "+1/0", "above_valence_band_eV": 1.69, "below_conduction_band_eV": 0.58}, {"charges": "0/-1", "above_valence_band_eV": 2.02, "below_conduction_band_eV": 0.26}], "capture_of_a_carrier": {"charge_before": 1, "captures": "hole", "zero_phonon_line_eV": 1.35, "relaxation_energy_eV": 0.6, "mean_phonon_energy_meV": 67, "huang_rhys_factor": 8.9, "classical_barrier_to_nonradiative_capture_eV": 0.24, "emission_peak_if_radiative_eV": 0.75, "emission_width_at_300_K_eV": 0.51}}}, "DD-RSH-CAM": {"method": {"name": "DD-RSH-CAM supercell at one k-point, with the atoms relaxed from where r²SCAN left them after a search in PBEsol, and corrected for its size, with r²SCAN's changes of energy in a larger supercell of 160 atoms", "program": "Our DFT code, after the semilocal runs in VASP 6.6.1, with our own scripts for the search, the relaxations and the size correction", "known_error": "As it's run here, against 31 measured levels of 4d and 5d metals on a site (21 in Si or Ge), this method was 0.17 eV off on average, or 13% of the gap (32% at worst), and mostly too high, where guessing mid-gap is 25% off. Any that it didn't find in the gap (6) count as at its edge. That passed our mark. It gave no value for 2 more. The tests of the method as it's run here weren't blind: the calculation, and our rules for which values count, were refined after results on those cases had been seen, though nothing was fitted to them."}, "values": {"host_band_gap_eV": 2.31, "stable_charges": [2, 1, 0, -1], "transition_levels": [{"charges": "+2/+1", "above_valence_band_eV": 1.34, "below_conduction_band_eV": 0.97}, {"charges": "+1/0", "above_valence_band_eV": 1.67, "below_conduction_band_eV": 0.64}, {"charges": "0/-1", "above_valence_band_eV": 1.97, "below_conduction_band_eV": 0.34}], "capture_of_a_carrier": {"charge_before": 1, "captures": "hole", "zero_phonon_line_eV": 1.34, "relaxation_energy_eV": 0.61, "mean_phonon_energy_meV": 64, "huang_rhys_factor": 9.4, "classical_barrier_to_nonradiative_capture_eV": 0.22, "emission_peak_if_radiative_eV": 0.73, "emission_width_at_300_K_eV": 0.51}}}}, "agreement": "The functionals r²SCAN, HSE06 and DD-RSH-CAM agree that this defect can turn positive (a donor level) or negative (an acceptor level), but not on its charges: in r²SCAN it is stable at a charge of +2, +1, 0, −1 and −2; in HSE06 and DD-RSH-CAM at +2, +1, 0 and −1. A level counts here however deep it is, and needn't dope the crystal. Of the levels that can be compared, (0/−1) differs most: r²SCAN, HSE06 and DD-RSH-CAM put it 88%, 89% and 85% of the way up their gaps, and differ by 4% of the gap. These results aren't independent: the hybrids start from r²SCAN's structures and spins, or from each other's, and try no other charge, and r²SCAN takes HSE06's band edges.", "formation_energy_from_the_elements_in_mid_gap": {"about": "The guest comes from its element at 0 K, and any atom that it replaces returns to its own, so no compound limits their chemical potentials. The Fermi level is in the middle of HSE06's gap, and each method has its own lowest charge there. The elements have r²SCAN's structures and magnetic orders in each method, but for weak moments and moves worth under 0.05 eV, and any change that r²SCAN found in a larger supercell is added in each. Unless it's noted otherwise, the r²SCAN and rev-vdW-DF2 values are VASP's, shifted by our DFT code's difference from it on single points in r²SCAN. The HSE06 value comes from the same code and supercells as its levels, with no dispersion forces. The rev-vdW-DF2 value comes from single points in VASP on r²SCAN's structures and spins, at each charge within 0.5 eV of the lowest in r²SCAN. HSE06's and rev-vdW-DF2's formation energies haven't been checked against measurements. HSE06's value rests on elemental Re and Ta, and a hybrid is poorly suited to a metal with partly filled d bands. The shift of VASP's values is 0.30 eV downwards.", "r²SCAN": {"program": "VASP, shifted towards our DFT code", "charge": 2, "energy_eV": 3.62}, "HSE06": {"program": "our DFT code", "charge": 2, "energy_eV": 3.79, "by_charge_with_fermi_level_at_valence_band_top_eV": {"+2": 1.52, "+1": 2.87, "0": 4.56, "−1": 6.58}}, "rev-vdW-DF2": {"program": "VASP, shifted towards our DFT code", "charge": 2, "energy_eV": 3.45}, "agreement": {"on_the_sign": "they agree", "spread_eV": 0.34, "spread_as_percent_of_the_mean_size": 9}}, "explaining_quantities": {"about": "These are for the first supercell, and the charges that came out stable, except those whose energy is only an estimate. Each functional relaxes from the last one's structure, and stops once it's predicted to gain under 8 meV more (16 in r²SCAN, after its first step), so distances may be a few hundredths of an Å off its own minimum, or still the last one's. One k-point can split bonds that should be equal, by as much as 6% for a soft centre in a narrow gap, and so a splitting of that size doesn't show a real distortion. A guest's move off its site may be false too. Orbitals are Kohn–Sham ones at the supercell's one k-point, which misses the band edges, and count from that functional's own valence-band top with no correction for the cell's charge, so they aren't transition levels. The nearest atoms needn't all be bonded.", "host_band_edges_on_r²SCAN's_structure_with_the_mean_potentials_aligned": {"r²SCAN": {"valence_band_top_eV": 0.0, "conduction_band_bottom_eV": 1.58}, "HSE06": {"valence_band_top_eV": -0.42, "conduction_band_bottom_eV": 1.85}}, "host_static_permittivity_in_r²SCAN_principal_values": [33.6, 38.1, 57.0], "r²SCAN": {"moments_and_shares": "within VASP's atomic spheres", "nearest_atoms_of_the_replaced_atom_Å": {"N": [1.95, 2.03, 2.04, 2.04, 2.23, 2.26]}, "by_charge": {"+2": {"no_atom_moved_in_this_functional": true, "nearest_atoms_Å": {"N": [1.77, 1.89, 1.95, 1.96, 2.3, 2.35]}, "guest_off_its_site_Å": 0.12, "largest_move_of_a_host_atom_Å": 0.16, "the_cell's_moment_μB": 0, "highest_filled_orbital": {"eV": -0.25, "percent_on_the_guest": 0}, "lowest_empty_orbital": {"eV": 1.3, "percent_on_the_guest": 48}}, "+1": {"nearest_atoms_Å": {"N": [1.75, 2.0, 2.01, 2.02, 2.16, 2.39]}, "guest_off_its_site_Å": 0.13, "largest_move_of_a_host_atom_Å": 0.15, "the_cell's_moment_μB": 1, "moment_on_the_guest_μB": 0.71, "highest_filled_orbital": {"eV": 0.79, "percent_on_the_guest": 53}, "lowest_empty_orbital": {"eV": 1.65, "percent_on_the_guest": 49}}, "0": {"nearest_atoms_Å": {"N": [1.92, 1.98, 1.98, 2.0, 2.28, 2.32]}, "guest_off_its_site_Å": 0.06, "largest_move_of_a_host_atom_Å": 0.06, "the_cell's_moment_μB": 2, "moment_on_the_guest_μB": 1.37, "highest_filled_orbital": {"eV": 0.92, "percent_on_the_guest": 51}, "lowest_empty_orbital": {"eV": 1.73, "percent_on_the_guest": 40}}, "-1": {"is_settled": false, "nearest_atoms_Å": {"N": [1.96, 2.03, 2.04, 2.04, 2.26, 2.26]}, "guest_off_its_site_Å": 0.02, "largest_move_of_a_host_atom_Å": 0.05, "the_cell's_moment_μB": 3, "moment_on_the_guest_μB": 1.98, "highest_filled_orbital": {"eV": 1.36, "percent_on_the_guest": 49}, "lowest_empty_orbital": {"eV": 2.01, "percent_on_the_guest": 21}}, "-2": {"is_settled": false, "nearest_atoms_Å": {"N": [1.93, 2.01, 2.02, 2.04, 2.24, 2.59]}, "guest_off_its_site_Å": 0.3, "largest_move_of_a_host_atom_Å": 0.2, "the_cell's_moment_μB": 0, "highest_filled_orbital": {"eV": 1.34, "percent_on_the_guest": 48}, "lowest_empty_orbital": {"eV": 1.94, "percent_on_the_guest": 24}}}}, "HSE06": {"moments_and_shares": "Hirshfeld's and Voronoi's, in our DFT code", "nearest_atoms_of_the_replaced_atom_Å": {"N": [1.95, 2.03, 2.04, 2.04, 2.23, 2.25]}, "by_charge": {"+2": {"nearest_atoms_Å": {"N": [1.73, 1.86, 1.94, 1.95, 2.32, 2.34]}, "guest_off_its_site_Å": 0.13, "largest_move_of_a_host_atom_Å": 0.2, "the_cell's_moment_μB": 0, "highest_filled_orbital": {"eV": -0.26, "percent_on_the_guest": 0}, "lowest_empty_orbital": {"eV": 2.15, "percent_on_the_guest": 33}}, "+1": {"nearest_atoms_Å": {"N": [1.73, 1.99, 2.01, 2.01, 2.14, 2.38]}, "guest_off_its_site_Å": 0.12, "largest_move_of_a_host_atom_Å": 0.18, "the_cell's_moment_μB": 1, "moment_on_the_guest_μB": 0.67, "highest_filled_orbital": {"eV": 0.74, "percent_on_the_guest": 39}, "lowest_empty_orbital": {"eV": 2.5, "percent_on_the_guest": 28}}, "0": {"nearest_atoms_Å": {"N": [1.92, 1.96, 1.97, 1.99, 2.26, 2.32]}, "guest_off_its_site_Å": 0.05, "largest_move_of_a_host_atom_Å": 0.07, "the_cell's_moment_μB": 2, "moment_on_the_guest_μB": 1.31, "highest_filled_orbital": {"eV": 0.93, "percent_on_the_guest": 38}, "lowest_empty_orbital": {"eV": 2.53, "percent_on_the_guest": 27}}, "-1": {"nearest_atoms_Å": {"N": [2.01, 2.05, 2.05, 2.06, 2.21, 2.22]}, "guest_off_its_site_Å": 0.06, "largest_move_of_a_host_atom_Å": 0.06, "the_cell's_moment_μB": 3, "moment_on_the_guest_μB": 2.02, "highest_filled_orbital": {"eV": 1.28, "percent_on_the_guest": 43}, "lowest_empty_orbital": {"eV": 2.77, "percent_on_the_guest": 10}}}}, "DD-RSH-CAM": {"moments_and_shares": "Hirshfeld's and Voronoi's, in our DFT code", "nearest_atoms_of_the_replaced_atom_Å": {"N": [1.95, 2.03, 2.04, 2.04, 2.23, 2.25]}, "by_charge": {"+2": {"nearest_atoms_Å": {"N": [1.73, 1.85, 1.94, 1.96, 2.36, 2.37]}, "guest_off_its_site_Å": 0.14, "largest_move_of_a_host_atom_Å": 0.22, "the_cell's_moment_μB": 0, "highest_filled_orbital": {"eV": -0.27, "percent_on_the_guest": 0}, "lowest_empty_orbital": {"eV": 2.21, "percent_on_the_guest": 32}}, "+1": {"nearest_atoms_Å": {"N": [1.72, 2.0, 2.01, 2.01, 2.14, 2.4]}, "guest_off_its_site_Å": 0.13, "largest_move_of_a_host_atom_Å": 0.19, "the_cell's_moment_μB": 1, "moment_on_the_guest_μB": 0.7, "highest_filled_orbital": {"eV": 0.65, "percent_on_the_guest": 38}, "lowest_empty_orbital": {"eV": 2.57, "percent_on_the_guest": 26}}, "0": {"nearest_atoms_Å": {"N": [1.91, 1.96, 1.97, 1.99, 2.26, 2.32]}, "guest_off_its_site_Å": 0.06, "largest_move_of_a_host_atom_Å": 0.07, "the_cell's_moment_μB": 2, "moment_on_the_guest_μB": 1.34, "highest_filled_orbital": {"eV": 0.82, "percent_on_the_guest": 36}, "lowest_empty_orbital": {"eV": 2.55, "percent_on_the_guest": 27}}, "-1": {"nearest_atoms_Å": {"N": [2.01, 2.05, 2.05, 2.06, 2.21, 2.22]}, "guest_off_its_site_Å": 0.06, "largest_move_of_a_host_atom_Å": 0.06, "the_cell's_moment_μB": 3, "moment_on_the_guest_μB": 2.06, "highest_filled_orbital": {"eV": 1.15, "percent_on_the_guest": 42}, "lowest_empty_orbital": {"eV": 2.82, "percent_on_the_guest": 9}}}}}, "structure": {"host": {"relaxed_in": "r²SCAN", "relaxed_by": "our DFT code", "cell": {"a": 3.872, "b": 10.262, "c": 10.298}, "sites": [["Ta", "4c", 0, 0.1966, 0.25], ["Ta", "8f", 0, 0.1334, 0.56], ["N", "4c", 0, 0.763, 0.25], ["N", "8f", 0, 0.047, 0.1187], ["N", "8f", 0, 0.3079, 0.0741]], "starting_structure": "a measured one from the Crystallography Open Database"}, "defect_in_r²SCAN": {"supercell_vectors_Å": [[0.0, -10.262, 0.0], [0.0, 0.0, 10.298], [-9.681, -5.131, 0.0]], "the_16_nearest_atoms_from_the_guest_by_charge_Å": {"+2": [["N", 0.0, -1.61, 0.74], ["N", 0.01, -0.73, -1.74], ["N", -1.83, 0.65, 0.16], ["N", 1.84, 0.65, 0.17], ["N", 0.01, 1.17, 1.98], ["N", 0.0, 1.9, -1.37], ["Ta", 0.0, -2.7, -1.32], ["Ta", -0.01, 0.83, -3.22], ["Ta", -1.89, 1.89, 1.99], ["Ta", 1.93, 1.88, 1.99], ["Ta", -1.91, 2.53, -1.22], ["Ta", 1.91, 2.53, -1.22], ["N", 0.01, -1.73, 3.34], ["Ta", -3.86, 0.1, 0.04], ["Ta", 3.86, 0.1, 0.03], ["Ta", 0.02, -3.3, 2.07]], "+1": [["N", 0.01, -1.64, 0.62], ["N", -1.88, 0.67, 0.04], ["N", 1.9, 0.67, 0.04], ["N", 0.0, -0.76, -1.87], ["N", 0.01, 1.14, 1.83], ["N", 0.0, 1.9, -1.46], ["Ta", 0.01, -2.67, -1.44], ["Ta", -1.91, 1.86, 1.87], ["Ta", 1.95, 1.86, 1.87], ["Ta", -0.01, 0.77, -3.26], ["Ta", -1.91, 2.51, -1.32], ["Ta", 1.92, 2.5, -1.32], ["N", 0.01, -1.75, 3.23], ["Ta", -3.85, 0.1, -0.08], ["Ta", 3.85, 0.1, -0.08], ["Ta", 0.02, -3.33, 1.96]], "0": [["N", 0.02, -1.8, 0.67], ["N", 0.01, -0.84, -1.79], ["N", -1.87, 0.61, 0.19], ["N", 1.89, 0.62, 0.19], ["N", 0.01, 1.84, -1.34], ["N", 0.01, 1.11, 2.04], ["Ta", 0.02, -2.71, -1.18], ["Ta", 0.0, 0.71, -3.17], ["Ta", -1.89, 1.79, 2.02], ["Ta", 1.93, 1.79, 2.01], ["Ta", -1.91, 2.44, -1.19], ["Ta", 1.93, 2.43, -1.19], ["N", 0.01, -1.81, 3.36], ["Ta", -3.84, 0.04, 0.06], ["Ta", 3.85, 0.04, 0.06], ["N", -1.93, 3.31, 0.65]], "-1, not settled": [["N", 0.01, -1.84, 0.67], ["N", -1.94, 0.59, 0.17], ["N", 1.94, 0.59, 0.16], ["N", -0.01, -0.87, -1.85], ["N", 0.0, 1.82, -1.35], ["N", 0.01, 1.08, 1.99], ["Ta", 0.01, -2.7, -1.17], ["Ta", -0.01, 0.66, -3.17], ["Ta", -1.92, 1.74, 1.97], ["Ta", 1.94, 1.74, 1.97], ["Ta", -1.93, 2.39, -1.2], ["Ta", 1.93, 2.39, -1.21], ["N", 0.0, -1.85, 3.35], ["Ta", 3.86, 0.0, 0.03], ["Ta", -3.86, 0.0, 0.02], ["N", -1.96, 3.28, 0.63]], "-2, not settled": [["N", -0.05, -0.84, -1.73], ["N", -1.87, 0.59, 0.44], ["N", 1.88, 0.6, 0.43], ["N", 0.02, -1.76, 1.03], ["N", 0.0, 1.95, -1.1], ["N", 0.01, 1.19, 2.31], ["Ta", 0.02, -2.59, -0.77], ["Ta", -0.01, 0.78, -2.9], ["Ta", -1.93, 2.47, -0.93], ["Ta", 1.94, 2.46, -0.94], ["Ta", -1.88, 1.79, 2.23], ["Ta", 1.91, 1.79, 2.22], ["N", 1.96, 1.42, -2.9], ["N", -1.95, 1.42, -2.91], ["Ta", -3.83, 0.06, 0.32], ["Ta", 3.84, 0.06, 0.32]]}}}, "notes": {"on all the methods": ["Charges from +2 to −4 were calculated, in a supercell of 80 atoms whose images lie 10.3 Å apart. There, at one mean-value k-point, away from Γ, VASP relaxed 120 defect structures with PBEsol, and then, with r²SCAN, the best at each charge that the defect held. A relaxation stops, often at its first step in the second functional, once it is predicted to gain under 4 meV more in the first or 8 meV in the second (16 after its first step), and that gain is counted. One that runs out of steps may have up to 50 meV left. The size correction (after Kumagai and Oba) uses a static permittivity of 34 to 57 by axis. Of the structures in PBEsol, 36 began from random distortions on the reported site, at charges of +2, +1, 0, −1, −2, −3 and −4. Where PBEsol left other forms near the best there, the lowest few were relaxed in r²SCAN too. Last, six in PBEsol began from the best structure of a nearby charge. That stage found no clearly lower state that is counted. Each of two sites of Ta had its own search through the charges. The numbers here are for the site Ta2, on which the defect costs least in r²SCAN, to within 0.05 eV, at a charge of 0.", "The levels on the other site are only for information, and are from r²SCAN's energies in the first supercell, counted from HSE06's valence-band top. On Ta1 it costs 0.64 eV more in mid-gap, and has (+2/+1) at 1.23 eV; (+1/0) at 1.38 eV; (0/−1) at 1.81 eV.", "Only the nearest neighbours are listed, so longer bonds may be left out.", "An element's sites are numbered in the order in which the structure lists them.", "Every value leaves out spin–orbit coupling, which in r²SCAN hardly changes the host's gap. It is strong in the 5d shell of Re, so any level or spin that involves that shell is less sure.", "The host was relaxed with its symmetry kept. On a coarser k-mesh that both codes took, VASP's gap with the supercell's PAW files differs from our DFT code's in HSE06 by −0.074 eV (−3.2%), and in DD-RSH-CAM by −0.147 eV (−6.4%). The conduction-band bottom is set by our DFT code's gap, so depths below it from VASP's cells would change by as much against VASP's own.", "DD-RSH-CAM's share of exact exchange comes from the electronic permittivity in r²SCAN, and wasn't made self-consistent. Fitted to the screening in the random-phase approximation on r²SCAN's bands, its inverse range is 1.43 Å⁻¹.", "The search can still miss a lower structure. In 91 settled defects of a random sample, twelve further random starting structures at each charge that they held lowered the least energy at some Fermi level by over 0.1 eV in 11, in r²SCAN's first supercell. The median of those falls was 0.4 eV (17% of the gap), and the largest 1.9 eV. Counting unstable charges too, 27 of 424 states fell by over 0.1 eV. This record's values include no such further random structures.", "To scale any error here, 0.1 eV is 4.4% of this crystal's gap in HSE06. The tests and other runs of ours that the methods' notes cite mostly used earlier builds of the programs."], "on r²SCAN": ["Aligned by the mean electrostatic potential, HSE06's valence-band top lies 0.42 eV below r²SCAN's, and its conduction-band bottom 0.26 eV above r²SCAN's, whose gap is 1.58 eV with the supercell's settings. Unless it is said below, a deep level stays put while those edges move, so its depth changes by that edge's shift.", "With r²SCAN, VASP also relaxed the states that are stable or nearly so in a larger supercell, of 160 atoms whose images lie 12.9 Å apart, and corrected them likewise. That changed their energies by 0.00 eV at +2, −0.01 eV at +1, 0.00 eV at 0, +0.02 eV at −1, +0.07 eV at −2 and +0.09 eV at −3. The results include those changes, while the structures and the relaxation that follows a capture are the first cell's. Any other charge takes the change of the nearest one that was repeated. Counting from the valence-band top, the first cell alone gave (+2/+1) at 1.39 eV; (+1/0) at 1.66 eV; (0/−1) at 1.98 eV; (−1/−2) at 2.12 eV.", "At a charge of +2, it has 6 N at 1.77 to 2.35 Å, where Ta had 6 N at 1.95 to 2.26 Å. At a charge of +1, with one unpaired electron and 69% of the atoms' spin on one Re, it has 6 N at 1.75 to 2.39 Å, where Ta had 6 N at 1.95 to 2.26 Å. At a charge of 0, with two unpaired electrons and 73% of the atoms' spin on one Re, it has 6 N at 1.92 to 2.32 Å, where Ta had 6 N at 1.95 to 2.26 Å. At a charge of −1, with three unpaired electrons and 72% of the atoms' spin on one Re, it has 6 N at 1.96 to 2.26 Å, where Ta had 6 N at 1.95 to 2.26 Å. At a charge of −2, it has 5 N at 1.93 to 2.24 Å, where Ta had 6 N at 1.95 to 2.26 Å (of which 1 N is now 2.59 Å away), and lies 0.3 Å off the site.", "At a charge of −4 it or the atoms near it can rearrange, but the best such structure that was found misses being stable by 0.50 eV where it comes nearest: it has 6 N at 2.05 to 2.36 Å, where Ta had 6 N at 1.95 to 2.26 Å, and lies 0.5 Å off the site.", "By these energies the crystal can't form from N₂ at 1000 K and 1 bar (−1.03 eV for N), so the growth that needs the least of that gas is taken, whether or not it is the best.", "At a charge of +1 the defect can capture a hole from the valence-band top, which frees 1.38 eV. The atoms then move, by 2.4 amu^½ Å in mass-weighted distance, and give 0.49 eV to phonons, so the emission peaks at 0.89 eV. Of that relaxation, 0.16 eV is the correction for the cell's size, mostly for the ions' polarisation beyond it. The motion and its forces are only those within the cell. By the forces that set off that motion, the phonons' mean energy is 67 meV, and so the Huang–Rhys factor is 7.4. That makes the band 0.43 eV wide at half its height in the cold, and 0.46 eV at 300 K. The two states' parabolas cross 0.40 eV up, which is the classical barrier to capture without light. Any error in HSE06's gap passes into these energies. Stiff modes rule the phonons' mean energy, so the Huang–Rhys factor is a lower bound. This isn't the light of a transition within Re's own d or f shells, which wasn't calculated. In our tests of an earlier version of this method in GaN, emission peaks were 0.15 to 0.9 eV too low, or 4 to 26% of its gap.", "Where Re has a partly filled d or f shell, its levels are less sure, since r²SCAN misplaces such a shell. The spin isn't settled, since in the first supercell, with one unpaired electron the charge of −1 lies only about 0.05 eV higher than with three; and with two unpaired electrons the charge of −2 lies only about 0.05 eV higher than with none. That near the conduction-band bottom, and at so high a charge, (−1/−2) may not lie in the gap at all, given the error of the correction for the cell's size.", "With the Fermi level less than 0.20 eV above the valence-band top its energy is below zero, so it would form until it had pushed the Fermi level back.", "At a charge of −3, where it isn't stable, the last carriers may be the band's own, which only so small a cell holds near the defect. The level (−1/−2) lies inside r²SCAN's own conduction band, and would leave the gap if it moved with that edge to HSE06's. The charge −1 is stable by only 0.09 eV, which is within this method's error, so it may not be stable at all.", "The chemical potentials rest on energies at 0 K in r²SCAN, by our DFT code, of the elements, the host and any competing phases, each relaxed within its symmetry and searched for lower magnetic states in small cells. Those phases were picked from lists of known and predicted crystals by earlier calculations and learned potentials' estimates, so one may have been missed. Unmeasured cells that seem to be only the host with a little of the guest weren't counted.", "The potentials depend on a compound of which our lists have no measured structure. If it isn't really so stable, the defect would usually cost less."], "on HSE06": ["Our DFT code then relaxed the perfect cell and nine of the defect's structures in HSE06, on the same lattice. The perfect cell's atoms moved by up to 0.01 Å, which gained 0.03 eV, and the defect's structures were given the same moves beforehand. The valence-band top and the gap of 2.27 eV are HSE06's by our DFT code for the crystal's own cell, whose atoms were relaxed likewise, but on a k-mesh and with its symmetry kept. That hardly changed the gap.", "At each structure's end our DFT code searched for a lower electronic state, with the net spin free. The atoms were held in that search, so it can miss a state that is lower only once they have moved. For the states that count it found none more than 0.03 eV lower.", "With r²SCAN, VASP also relaxed the states that are stable or nearly so in a larger supercell, of 160 atoms whose images lie 12.9 Å apart, and corrected them likewise. That changed their energies by 0.00 eV at +2, −0.01 eV at +1, 0.00 eV at 0, +0.02 eV at −1, +0.07 eV at −2 and +0.09 eV at −3. HSE06 wasn't run in that cell, and its energies at those charges are given the same changes. Any other charge takes the change of the nearest one that was repeated.", "As the Fermi level rises through the gap, the defect's charge goes from +2 to +1, then 0, then −1. (+2/+1) lies 1.35 eV above the valence-band top and 0.92 eV below the conduction-band bottom. (+1/0) lies 1.69 eV above the valence-band top and 0.58 eV below the conduction-band bottom. (0/−1) lies 2.02 eV above the valence-band top and 0.26 eV below the conduction-band bottom.", "Counting from the valence-band top, the study from r²SCAN's energies, in the same gap, has (+2/+1) at 1.38 eV; (+1/0) at 1.67 eV; (0/−1) at 2.00 eV; (−1/−2) at 2.18 eV.", "At a charge of +2, it has 6 N at 1.73 to 2.34 Å, where Ta had 6 N at 1.95 to 2.25 Å. At a charge of +1, with one unpaired electron and 62% of the atoms' spin on one Re, it has 6 N at 1.73 to 2.38 Å, where Ta had 6 N at 1.95 to 2.25 Å. At a charge of 0, with two unpaired electrons and 66% of the atoms' spin on one Re, it has 6 N at 1.92 to 2.32 Å, where Ta had 6 N at 1.95 to 2.25 Å. At a charge of −1, with three unpaired electrons and 67% of the atoms' spin on one Re, it has 6 N at 2.01 to 2.22 Å, where Ta had 6 N at 1.95 to 2.25 Å.", "At a charge of −4 it can rearrange, but the best such structure that was found misses being stable by 0.68 eV where it comes nearest: it has 6 N at 2.05 to 2.39 Å, where Ta had 6 N at 1.95 to 2.25 Å, and lies 0.5 Å off the site.", "The defect's own relaxation in HSE06 gained 0.06 eV at +2, 0.03 eV at +1, 0.01 eV at 0, 0.04 eV at −1, 0.02 eV at −2, 0.04 eV at −3 and 0.04 eV at −4.", "At a charge of +1 the defect can capture a hole from the valence-band top, which frees 1.35 eV. The atoms then move, by 2.7 amu^½ Å in mass-weighted distance, and give 0.60 eV to phonons, so the emission peaks at 0.75 eV. Of that relaxation, 0.18 eV is the correction for the cell's size, mostly for the ions' polarisation beyond it. The motion and its forces are only those within the cell. By the forces that set off that motion, the phonons' mean energy is 67 meV, and so the Huang–Rhys factor is 8.9. That makes the band 0.47 eV wide at half its height in the cold, and 0.51 eV at 300 K. The two states' parabolas cross 0.24 eV up, which is the classical barrier to capture without light. Any error in HSE06's gap passes into these energies. Stiff modes rule the phonons' mean energy, so the Huang–Rhys factor is a lower bound. This isn't the light of a transition within Re's own d or f shells, which wasn't calculated. This hybrid's light, as it's calculated here, wasn't checked against measurement.", "Where Re has a partly filled d or f shell, its levels are less sure, since its starting structures and spins come from semilocal functionals, and a hybrid too can misplace such a shell."], "on DD-RSH-CAM": ["Our DFT code then relaxed the perfect cell and nine of the defect's structures in DD-RSH-CAM, on the same lattice. The perfect cell's atoms moved by up to 0.01 Å, which gained 0.04 eV, and the defect's structures were given the same moves beforehand. The valence-band top and the gap of 2.31 eV are DD-RSH-CAM's by our DFT code for the crystal's own cell, whose atoms were relaxed likewise, but on a k-mesh and with its symmetry kept. That widened the gap by 0.01 eV. DD-RSH-CAM's share of exact exchange falls from 100% at short range to 11% at long range, which is the inverse of the crystal's electronic permittivity, and is half way between at 0.3 Å. Where a band edge is made of d levels whose shell isn't full, DD-RSH-CAM's gap can be far too wide: by 1 to 3 eV in the monoxides from MnO to NiO (Liu et al., 2020, J. Phys.: Condens. Matter 32, 015502). In our tests it is 0.7 eV too wide in TiO₂, whose shell is empty, and in LiCoO₂, whose cobalt has no moment, it is 6.5 eV where HSE06 gives 4.2.", "At each structure's end our DFT code searched for a lower electronic state, with the net spin free. The atoms were held in that search, so it can miss a state that is lower only once they have moved. For the states that count it found none more than 0.03 eV lower.", "With r²SCAN, VASP also relaxed the states that are stable or nearly so in a larger supercell, of 160 atoms whose images lie 12.9 Å apart, and corrected them likewise. That changed their energies by 0.00 eV at +2, −0.01 eV at +1, 0.00 eV at 0, +0.02 eV at −1, +0.07 eV at −2 and +0.09 eV at −3. DD-RSH-CAM wasn't run in that cell, and its energies at those charges are given the same changes. Any other charge takes the change of the nearest one that was repeated.", "As the Fermi level rises through the gap, the defect's charge goes from +2 to +1, then 0, then −1. (+2/+1) lies 1.34 eV above the valence-band top and 0.97 eV below the conduction-band bottom. (+1/0) lies 1.67 eV above the valence-band top and 0.64 eV below the conduction-band bottom. (0/−1) lies 1.97 eV above the valence-band top and 0.34 eV below the conduction-band bottom.", "Counting from the valence-band top, the study from r²SCAN's energies, in HSE06's gap of 2.3 eV, has (+2/+1) at 1.38 eV; (+1/0) at 1.67 eV; (0/−1) at 2.00 eV; (−1/−2) at 2.18 eV. That puts (+2/+1) 0.89 eV, (+1/0) 0.60 eV, (0/−1) 0.27 eV and (−1/−2) 0.09 eV below HSE06's conduction-band bottom.", "At a charge of +2, it has 6 N at 1.73 to 2.37 Å, where Ta had 6 N at 1.94 to 2.25 Å. At a charge of +1, with one unpaired electron and 62% of the atoms' spin on one Re, it has 6 N at 1.72 to 2.40 Å, where Ta had 6 N at 1.94 to 2.25 Å. At a charge of 0, with two unpaired electrons and 67% of the atoms' spin on one Re, it has 6 N at 1.91 to 2.32 Å, where Ta had 6 N at 1.94 to 2.25 Å. At a charge of −1, with three unpaired electrons and 68% of the atoms' spin on one Re, it has 6 N at 2.01 to 2.22 Å, where Ta had 6 N at 1.94 to 2.25 Å.", "At a charge of −4 it can rearrange, but the best such structure that was found misses being stable by 0.70 eV where it comes nearest: it has 6 N at 2.05 to 2.39 Å, where Ta had 6 N at 1.94 to 2.25 Å, and lies 0.5 Å off the site.", "The defect's own relaxation in DD-RSH-CAM gained 0.08 eV at +2, 0.04 eV at +1, 0.01 eV at 0, 0.04 eV at −1, 0.02 eV at −2, 0.03 eV at −3 and 0.04 eV at −4.", "At a charge of +1 the defect can capture a hole from the valence-band top, which frees 1.34 eV. The atoms then move, by 3.0 amu^½ Å in mass-weighted distance, and give 0.61 eV to phonons, so the emission peaks at 0.73 eV. Of that relaxation, 0.17 eV is the correction for the cell's size, mostly for the ions' polarisation beyond it. The motion and its forces are only those within the cell. By the forces that set off that motion, the phonons' mean energy is 64 meV, and so the Huang–Rhys factor is 9.4. That makes the band 0.47 eV wide at half its height in the cold, and 0.51 eV at 300 K. The two states' parabolas cross 0.22 eV up, which is the classical barrier to capture without light. Any error in DD-RSH-CAM's gap passes into these energies. Stiff modes rule the phonons' mean energy, so the Huang–Rhys factor is a lower bound. This isn't the light of a transition within Re's own d or f shells, which wasn't calculated. This hybrid's light, as it's calculated here, wasn't checked against measurement.", "Where Re has a partly filled d or f shell, its levels are less sure, since its starting structures and spins come from semilocal functionals, and a hybrid too can misplace such a shell."]}, "run_times": ["HSE06 single point, with a search for lower states, in our DFT code, 2 runs (80 atoms): 231 to 618 s each on 8 vCPUs (AMD EPYC).", "HSE06 relaxation, with a search for lower states, in our DFT code, 10 runs (80 atoms): 414 to 3,460 s each on 8 vCPUs (AMD EPYC, Intel Xeon).", "HSE06 band edges of the host in our DFT code (16 atoms): 33 s on 16 vCPUs (AMD EPYC).", "HSE06 relaxation of the host's own cell in our DFT code (16 atoms): 104 s on 8 vCPUs (AMD EPYC).", "HSE06 band edges of the host in our DFT code (16 atoms): 78 s on 8 vCPUs (AMD EPYC).", "DD-RSH-CAM single point, with a search for lower states, in our DFT code, 2 runs (80 atoms): 417 to 937 s each on 8 vCPUs (AMD EPYC, Intel Xeon).", "DD-RSH-CAM relaxation, with a search for lower states, in our DFT code, 10 runs (80 atoms): 778 to 7,641 s each on 8 vCPUs (AMD EPYC, Intel Xeon).", "DD-RSH-CAM band edges of the host in our DFT code (16 atoms): 43 s on 16 vCPUs (AMD EPYC).", "DD-RSH-CAM relaxation of the host's own cell in our DFT code (16 atoms): 138 s on 8 vCPUs (AMD EPYC).", "DD-RSH-CAM band edges of the host in our DFT code (16 atoms): 245 s on 8 vCPUs (Intel Xeon).", "HSE06 single point of a reference in our DFT code, 2 runs (1 to 2 atoms): 34 to 39 s each on 8 vCPUs (AMD EPYC).", "r²SCAN single point, with a search for lower states, in our DFT code, 6 runs (80 atoms): 58 to 208 s each on 8 vCPUs (AMD EPYC, Intel Xeon).", "r²SCAN single point of a reference in our DFT code, 2 runs (1 to 2 atoms): 5 to 7 s each on 8 vCPUs (AMD EPYC).", "G₀W₀ of the host in our DFT code (16 atoms): 69 s on 16 vCPUs (Intel Xeon).", "G₀W₀ of a doped supercell in our DFT code (80 atoms): 223 s on 16 vCPUs (Intel Xeon)."]}